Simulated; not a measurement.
{"formula": "C3HF6KO4S2", "space_group": "C2/c", "property": "refractive index and optical absorption", "method": {"name": "r²SCAN+rVV10 by independent particles, moved to HSE06's gap, without excitons, local fields, phonons or spin–orbit coupling", "program": "dft", "known_error": "In our tests on 54 crystals with direct gaps over 1.2 eV, it missed the refractive index measured below the gap by 3% on average, while Abbe numbers were about a quarter too high, and absorption near the edge was often only half the measured."}, "notes": ["Local fields would lower the index and the absorption most for light polarised perpendicular to its layers. In our tests on four layered semiconductors, that index less the one within the layers was 0.2 to 0.6 too high, so a large birefringence may be half the real one, and a small one many times too small or of the wrong sign.", "The onsets share the error of HSE06's gap. In our tests on 19 crystals other than halides to which it gave over 6 eV, HSE06 missed the measured gap, mostly an edge of absorption, by 0.65 eV on average, and was usually too narrow.", "Coordinates of k are in the reciprocal axes of the conventional cell.", "The remaining notes are on the crystal's structure and ground state.", "The gap in r²SCAN+rVV10 is typically 20 to 30% too narrow, by our tests."], "caution": "The crystal's structure or ground state is in some doubt; see the notes after the results.", "structure": {"cell": {"a": 24.645, "b": 5.104, "c": 15.956, "beta": 118.09}, "sites": [["K", "8f", 0.0309, 0.0026, 0.3934], ["H", "8f", 0.1108, 0.2015, 0.705], ["C", "8f", 0.097, 0.405, 0.694], ["C", "8f", 0.1664, 0.2811, 0.1233], ["C", "8f", 0.1778, 0.4252, 0.3811], ["O", "8f", 0.0502, 0.2375, 0.0622], ["O", "8f", 0.0769, 0.1708, 0.2649], ["O", "8f", 0.0685, 0.3991, 0.8301], ["O", "8f", 0.0906, 0.3432, 0.5328], ["S", "8f", 0.0935, 0.4533, 0.0974], ["S", "8f", 0.0963, 0.4422, 0.2857], ["F", "8f", 0.1618, 0.1945, 0.0409], ["F", "8f", 0.1804, 0.3036, 0.4568], ["F", "8f", 0.1754, 0.0751, 0.1797], ["F", "8f", 0.2123, 0.2954, 0.3515], ["F", "8f", 0.1998, 0.3323, 0.9051], ["F", "8f", 0.2143, 0.4408, 0.1639]], "relaxed_in": "r²SCAN+rVV10", "starting_structure": "a measured one from the Crystallography Open Database"}, "values": {"refractive_index_at_long_wavelengths": 1.57, "electronic_permittivity": 2.45, "refractive_index_at_589_nm": 1.58, "refractive_index_at_589_nm_by_polarisation": {"nearly perpendicular to the bc plane": 1.52, "along b": 1.58, "at 3° from c": 1.64}, "birefringence_at_long_wavelengths": 0.11, "birefringence_at_589_nm": 0.12, "abbe_number": 56, "onset_of_direct_absorption_at_1_per_μm_eV": 6.65, "onset_above_band_gap_eV": 0.07, "onset_of_direct_absorption_at_10_per_μm_eV": 6.69, "direct_absorption_at_589_nm_per_μm": 0, "efficiency_of_an_ideal_solar_cell_0.5_μm_thick_by_direct_absorption_percent": 0.0}, "ground_state": {"method": "r²SCAN+rVV10", "program": "dft", "energy_above_hull_meV_per_atom": 313, "magnetic_order": "none"}, "notes_on_the_results": {"notes": ["Every transition is moved up by 0.96 eV, which makes the least direct gap 6.65 eV, as in HSE06. The band gap in HSE06 is 6.58 eV, and without phonons nothing is absorbed between the two.", "The transition across r²SCAN+rVV10's least direct gap, at the zone-boundary point k = (1, 0, 0), is allowed: its Kane energy 2|p|²/m is 1.81 eV, as a mean over polarisations. That is summed over the 4 transitions within about 0.03 eV of the lowest. Another strong transition lies only 0.14 eV higher, and isn't counted.", "Some polarisation reaches 1 per μm at 6.65 eV, and at 7.28 eV all of them do, a spread of 0.63 eV. The first polarisation lies along c and the last along b, 90° apart. In between, the strongest absorption falls back to 0.04 per μm, at 7.18 eV.", "Up to 14 eV, the mean ε₂, smoothed by 0.1 eV, has 7 peaks, of which the lowest in energy and the most prominent are 2.8 at 6.9 eV, 1.2 at 7.3 eV, 2.6 at 9.9 eV and 2.8 at 10.4 eV.", "The remaining notes are on the crystal's structure and ground state.", "The crystal's relaxation moved far from the starting structure.", "Its volume ends 7% smaller than in the measured structure from which it began. The calculation leaves out thermal and zero-point expansion."]}, "run_times": {"this_property": ["HSE06 single point with band energies (68 atoms, 12 k-points, bands at 3 k-points): 46 s on 32 vCPUs (AMD EPYC).", "r²SCAN+rVV10 single point with independent-particle optics (68 atoms, 24 k-points, 12-point k-mesh for the optics, 406 bands, k·p interpolation between the k-points): 88 s on 16 vCPUs (AMD EPYC).", "r²SCAN+rVV10 single point with independent-particle optics (68 atoms, 24 k-points, 1 k-point for the optics, 134 empty bands): 70 s on 16 vCPUs (AMD EPYC).", "Together these used 67 vCPU-minutes."]}}